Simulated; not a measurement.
{"formula": "Ti2MoAl", "space_group": "Fm-3m", "property": "optical response and colour of a metal", "method": {"name": "r²SCAN", "program": "dft", "known_error": "In our tests on 21 metals, its reflectance near 633 nm missed the measured one by 4 percentage points in the median, but by 19 to 28 in copper, TiN and AuAl₂, and in an earlier test by 38 in VN."}, "notes": ["The spectrum is that of independent particles, without local fields or spin–orbit coupling. The free electrons' damping isn't calculated, but taken as 0.1 eV. The transitions between bands are smeared by 0.1 eV, and their lifetimes, which would smooth peaks and dips, are left out.", "A reflectance is a flat surface's at normal incidence, and the colour is that of its mirror reflection in daylight. They and ε are means over polarisations. The film is free-standing and has that mean ε, and the sunlight is AM1.5G. The sphere is far smaller than the wavelength, and a value for a range is a mean over photon energy. The dip is the lowest clear local minimum from 390 to 750 nm, and its place is only rough.", "The lowest plasmon is taken as the first energy at which ε₁ rises through zero with an ε₂ under 2, or under 5 if that zero is sharp. The strongest peak of energy loss can lie far higher. Over 8 eV ε₁ often grazes zero, so the plasmon can be many eV wide, and another zero could have counted. Its energy hasn't been tested against measurement."], "structure": {"cell": {"a": 6.334}, "sites": [["Ti", "8c", 0.25, 0.25, 0.25], ["Mo", "4a", 0, 0, 0], ["Al", "4b", 0.5, 0.5, 0.5]], "relaxed_in": "r²SCAN", "starting_structure": "a calculated one from the Open Quantum Materials Database"}, "values": {"unscreened_plasma_energy_of_free_electrons_eV": 3.56, "lowest_plasmon_eV": 16.81, "interband_onset_eV": null, "reflectance_percent": {"450 nm": 54, "550 nm": 54, "633 nm": 55, "650 nm": 56}, "permittivity_at_633_nm": {"ε1": 1.7, "ε2": 23}, "dip_in_reflectance": {"wavelength_nm": 420, "reflectance_percent": 51}, "interband_ε2": {"0.5 eV": 17, "0.75 eV": 28, "1 eV": 52, "1.25 eV": 51, "1.5 eV": 43, "2 eV": 23, "3 eV": 22, "5 eV": 7.7}, "colour_CIELAB": {"L*": 79, "a*": -1, "b*": 1, "C*": 1}, "sunlight_absorbed_by_an_opaque_piece_percent": 40, "daylight_through_a_10_nm_film_percent": 19, "absorption_of_a_small_sphere_in_water_um2_per_um3": {"400 to 700 nm": 11, "700 to 1350 nm": 3.2}, "mean_interband_ε2_from_800_to_2500_nm": 41}, "ground_state": {"method": "r²SCAN", "program": "dft", "energy_above_hull_meV_per_atom": 7, "magnetic_order": "none"}, "notes_on_the_results": {"notes": ["The mean ε₁ first rises through zero at 0.48 eV, but with an ε₂ of 28 that is too damped to count as a plasmon. The lowest zero that is sharp, or has little loss, is the plasmon at 16.81 eV.", "Up to 8 eV, the mean ε₂ of the transitions between bands has a local peak of 51 at 1.2 eV. It is already over 1 at 0.3 eV, the lowest energy that is looked at, so no onset is given. A clear window, in which it stays under 1 just above the plasmon, is looked for only where the plasmon lies under 5 eV.", "The absorption of a small sphere of it in water has no strong, clear peak between 0.5 and 5 eV, but rises to 58 μm² per μm³ by 5 eV. The sphere's plasmon needs ε₁ near −3.5 and a small ε₂.", "The remaining notes are on the crystal's structure and ground state.", "The crystal lies 7 meV per atom above another structure of this formula, one from OQMD in space group P4/mmm."]}, "run_times": {"this_property": ["r²SCAN single point with independent-particle optics (4 atoms, 1,024 k-points, 56 bands, k·p interpolation between the k-points): 23 s on 4 vCPUs (AMD EPYC)."]}}